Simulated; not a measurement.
{"formula": "Ca5(BO3)3F", "space_group": "Cm", "property": "surface energy and band edges", "of": {"face": "(0 0 1)", "terminations": ["O, with 2 Ca at 0.17 Å beneath it as cut", "F, with 2 Ca at 0.34 Å beneath it as cut"]}, "method": {"name": "r²SCAN on a slab", "program": "dft"}, "notes": ["The cut breaks 13.8 Ca–O (2.29 to 2.46 Å) and 1.5 Ca–F (2.46 Å) bonds per nm², besides 3.1 Ca–O (3.00 Å) contacts, for the two new faces together.", "The slab's two sides differ, so its energy and stress are their means, and any pair of numbers is in the order of the terminations.", "The slab is bare and stoichiometric. A learned potential (PET-OMat) chose its cut.", "The remaining notes are on the crystal's structure and ground state.", "The gap in r²SCAN is typically 20 to 30% too narrow, by our tests."], "caution": "Some of these results are doubtful; see the notes after them.", "values": {"mean_surface_energy_J_per_m2": null, "ionisation_energy_eV": null, "electron_affinity_eV": null}, "structure": {"cell": {"a": 8.122, "b": 16.041, "c": 3.534, "beta": 100.77}, "sites": [["Ca", "2a", 0, 0, 0], ["Ca", "4b", 0.112, 0.3824, 0.2933], ["Ca", "4b", 0.235, 0.1783, 0.6357], ["B", "2a", 0.3542, 0, 0.6758], ["B", "4b", 0.4194, 0.304, 0.0495], ["O", "2a", 0.1822, 0, 0.5869], ["O", "4b", 0.0569, 0.1453, 0.06], ["O", "4b", 0.2639, 0.3272, 0.8476], ["O", "4b", 0.4321, 0.2282, 0.2368], ["O", "4b", 0.4413, 0.0742, 0.7212], ["F", "2a", 0.7952, 0, 0.3928]], "relaxed_in": "r²SCAN", "starting_structure": "a measured one from the Crystallography Open Database", "slab": {"atoms": 90, "thickness_A": 17.4, "surface_cell": {"a": 8.12, "b": 8.99, "gamma": 63.1}}}, "ground_state": {"method": "r²SCAN", "program": "dft", "energy_above_hull_meV_per_atom": 4, "magnetic_order": "none"}, "notes_on_the_results": {"notes": ["As cut, the slab has an electric field inside, from a polar cut or from charge that passes between its sides, and it wasn't relaxed. Another termination of this face needn't have one. Such a field tilts a slab's levels, and makes its energy depend on its thickness. So its figures are unreliable, and none is given as a value."], "on_the_method": {"known_error": "None applies, since it gives no value."}}, "run_times": {"this_property": ["The learned potential PET-OMat, first guess at the structure, which DFT may not use (18 atoms): 9 s on 4 vCPUs (AMD EPYC).", "The learned potential PET-OMat, screening and relaxations of candidate slabs, 6 runs (at most 128 atoms): from 89 s (1 face) to 8.1 min (13 faces) on 16 vCPUs, summing to 25 min.", "r²SCAN single point, 15 runs: from 21 s (72 atoms, 4 k-points, cell with vacuum) to 7.5 min (108 atoms, 42 k-points, cell with vacuum) on 16 vCPUs (AMD EPYC), summing to 29 min.", "r²SCAN single point, 6 runs (18 atoms): from 13 s (63 k-points) to 37 s (81 k-points) on 4 vCPUs, summing to 2.4 min.", "r²SCAN relaxation in a fixed cell, 4 runs (4 k-points, cell with vacuum): from 33 s (72 atoms, 6 steps) to 71 s (108 atoms, 9 steps) on 16 vCPUs, summing to 3.5 min.", "r²SCAN single point with band energies, 2 runs (108 atoms, 9 k-points, cell with vacuum): 2.9 min (bands at 17 k-points) and 3.2 min (bands at 20 k-points) on 16 vCPUs (AMD EPYC).", "r²SCAN single point with band energies, 2 runs (18 atoms, bands at 1 k-point): 13 s (24 k-points) and 16 s (45 k-points) on 4 vCPUs (AMD EPYC).", "HSE06 single point with band energies (18 atoms, 24 k-points, bands at 1 k-point): 27 s on 16 vCPUs (Intel Xeon).", "HSE06 single point (72 atoms, 4 k-points, cell with vacuum): 30 min on 16 vCPUs (AMD EPYC).", "Together these used 25 vCPU-hours.", "These runs were for 6 cuts of its faces together."]}}